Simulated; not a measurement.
{"formula": "SrCN2", "space_group": "Pnma", "property": "point defect", "of": {"defect": "N vacancy", "site": ["N", "4c", 0.4234, 0.25, 0.3151]}, "method": {"name": "HSE06 supercell at one k-point, with the atoms held where r²SCAN left them after a search in PBEsol, and corrected for its size", "program": "VASP 6.6.1, with our DFT code for the band gap and the permittivities, and pydefect 0.10.1 for the correction", "known_error": "Seven anion vacancies' levels were 0.5 eV from measured ones on average."}, "notes": ["Each charge's spin was chosen at a k-point that splits degenerate levels, and in PBEsol unless another came close there, so a higher one may be the true one.", "The remaining notes are on the crystal's structure and ground state.", "The gap in r²SCAN is typically 20 to 30% too narrow, by our tests."], "caution": "Some of these results are doubtful; see the notes after them.", "values": {"host_band_gap_eV": 4.84, "stable_charges": [1, 0, -1], "transition_levels": [{"charges": "+1/0", "above_valence_band_eV": 3.76, "below_conduction_band_eV": 1.08}, {"charges": "0/-1", "above_valence_band_eV": 4.62, "below_conduction_band_eV": 0.22}]}, "structure": {"cell": {"a": 12.448, "b": 3.966, "c": 5.401}, "sites": [["Sr", "4c", 0.1308, 0.25, 0.1131], ["C", "4c", 0.377, 0.25, 0.1143], ["N", "4c", 0.3274, 0.25, 0.9168], ["N", "4c", 0.4234, 0.25, 0.3151]], "relaxed_in": "r²SCAN", "starting_structure": "a calculated one from the Materials Project"}, "ground_state": {"method": "r²SCAN", "program": "our DFT code", "energy_above_hull_meV_per_atom": 0, "magnetic_order": "none"}, "notes_on_the_results": {"notes": ["Charges from +3 to −3 were calculated, in a supercell of 64 atoms whose images lie 9.6 Å apart. There, at one mean-value k-point, away from Γ, VASP relaxed 15 defect structures with PBEsol, and then, with r²SCAN, the best at each charge that the defect held. A relaxation stops, often at its first step in the second functional, once it is predicted to gain under 4 meV more in the first or 8 meV in the second, and that gain is counted. One that runs out of steps may have up to 50 meV left. The size correction (after Kumagai and Oba) uses a static permittivity of 6.3 to 8.7 by axis. Of two sites it is on the one that is lowest at a charge of +3, by 0.06 eV in PBEsol. Its other charges were started only there, and on another site its levels may differ.", "VASP then ran HSE06 on four of the defect's structures and on the perfect cell, with the atoms held. Those are the states that were stable in r²SCAN or might become so, and the hybrid hasn't tested any other charge. The valence-band top is the perfect cell's highest level, moved by r²SCAN's step from its k-point to the true top, and the gap of 4.8 eV is HSE06's by our DFT code.", "As the Fermi level rises through the gap, the defect's charge goes from +1 to 0, then −1. (+1/0) lies 3.76 eV above the valence-band top and 1.08 eV below the conduction-band bottom. (0/−1) lies 4.62 eV above the valence-band top and 0.22 eV below the conduction-band bottom.", "Counting from the valence-band top, the study from r²SCAN's energies, in the same gap, has (+1/0) at 3.58 eV; (0/−1) at 4.45 eV.", "At a charge of +1, its nearest C (at first 1.23 Å away) moves about 0.4 Å inwards. At a charge of 0, with one unpaired electron and 70% of the atoms' spin on one N and one C, its nearest C (at first 1.23 Å away) moves about 0.35 Å inwards. At a charge of −1, with two unpaired electrons and 64% of the atoms' spin on one N and one C, its nearest C (at first 1.23 Å away) moves about 0.3 Å inwards.", "In r²SCAN another spin lay about as low at a charge of −1. The hybrid wasn't run with that spin, so such a charge may be more stable than it seems here.", "In the study in r²SCAN, the last electron at a charge of −1 is bound hardly more deeply, if at all, than one that traps itself in the perfect crystal, which gains 0.48 eV with its self-interaction avoided. So it may belong or pass to the host, and that charge may not be stable. HSE06 often makes so wide a gap too narrow, by a few tenths of an eV or, in the widest, by over 2 eV, so levels may lie further from one edge or both than is given, and one just inside the true gap may be missed."]}, "run_times": {"this_property": ["Our DFT code, r²SCAN single point (16 atoms, 40 k-points): 4 s on 4 vCPUs (Intel Xeon 6975P-C).", "Our DFT code, HSE06 single point with band energies (16 atoms, 30 k-points, bands at 4 k-points): 36 s on 16 vCPUs (AMD EPYC).", "Our DFT code, r²SCAN single point with band energies (16 atoms, 72 k-points, bands at 4 k-points): 8 s on 4 vCPUs (AMD EPYC 9R45).", "Our DFT code, r²SCAN DFPT Γ-point phonons, permittivity and Born charges with their ground state (16 atoms, 40 k-points, further k-points of its own for the field's response): 26 s on 16 vCPUs (AMD EPYC).", "pydefect, finite-size charge corrections, 20 runs: 2 to 4 s each on 4 vCPUs, summing to 47 s.", "Its runs, timed or not, include those on the perfect crystal, and the semilocal search for the defect's structures."]}}